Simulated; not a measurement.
{"series": "GaN with 4 Li on cation sites and 8 X on cation sites, in a cell of 48 formula units, stress-free", "what_changes": "the element X", "about": "These values are gathered from the members' own records, and the series may have further members that aren't given here. A pair of members is compared in the methods that have both. The methods disagree on it if two put it in opposite orders, each by more than any stated margin, and it's otherwise too close to tell if one is within that margin. Signs are counted likewise. A percentage is null where the mean size is within the margin. Agreement between methods doesn't show that they're right.", "quantities": [{"quantity": "the rock salt phase's energy over the wurtzite phase's, in meV per formula unit"}, {"quantity": "the wurtzite phase's gap, in eV", "methods_and_checks": ["DFT, from structures that the learned potential PET-MAD proposed. Each semilocal functional has its own relaxations, and any other method is a single point on those of r²SCAN+rVV10. The gap counts a defect's level. The nearest checks against measurements follow. The HSE06 gap, against AlScN, AlBN, AlYN and ZnMgO films: 12% off on 13 values (mark 10%); the changes are 39% off; 7 of 8 go the right way. This missed our marks."], "agreement": {"margin": 0.03, "all methods": {"on_each_pair's_order": {"agree": 2, "disagree": 2, "too_close_to_tell": 2}}, "r²SCAN against r²SCAN+rVV10": {"on_each_pair's_order": {"agree": 5, "disagree": 0, "too_close_to_tell": 1}, "mean_difference": 0.005, "mean_absolute_difference_as_percent_of_the_mean_size": 0.3}, "PBEsol against r²SCAN+rVV10": {"on_each_pair's_order": {"agree": 4, "disagree": 0, "too_close_to_tell": 2}, "mean_difference": -0.38, "mean_absolute_difference_as_percent_of_the_mean_size": 25.2}, "LDA against r²SCAN+rVV10": {"on_each_pair's_order": {"agree": 3, "disagree": 0, "too_close_to_tell": 3}, "mean_difference": -0.263, "mean_absolute_difference_as_percent_of_the_mean_size": 17.4}, "HSE06 against r²SCAN+rVV10": {"on_each_pair's_order": {"agree": 3, "disagree": 1, "too_close_to_tell": 2}, "mean_difference": 0.83, "mean_absolute_difference_as_percent_of_the_mean_size": 55.1}}}, {"quantity": "the barrier to uniform reversal by the layered hexagonal structure, in meV per formula unit"}, {"quantity": "the barrier on the lowest free path found, in meV per formula unit"}, {"quantity": "the polarisation that reverses by the layered hexagonal structure, in μC/cm²", "methods_and_checks": ["DFT, from structures that the learned potential PET-MAD proposed. Each semilocal functional has its own relaxations, and any other method is a single point on those of r²SCAN+rVV10. The nearest checks against measurements follow, for r²SCAN+rVV10. The polarisation, against the remanent one of AlScN, AlBN, AlYN, AlGdN, GaScN and ZnMgO films: 7% off on 15 values (mark 10%); the changes are 37% off; 6 of 6 go the right way. This met our marks."], "agreement": {"margin": 0.3, "all methods": {"on_each_pair's_order": {"agree": 6, "disagree": 0}}, "r²SCAN against r²SCAN+rVV10": {"on_each_pair's_order": {"agree": 6, "disagree": 0}, "mean_difference": -0.3, "mean_absolute_difference_as_percent_of_the_mean_size": 0.2}, "PBEsol against r²SCAN+rVV10": {"on_each_pair's_order": {"agree": 6, "disagree": 0}, "mean_difference": -0.225, "mean_absolute_difference_as_percent_of_the_mean_size": 0.2}, "LDA against r²SCAN+rVV10": {"on_each_pair's_order": {"agree": 6, "disagree": 0}, "mean_difference": 2.0, "mean_absolute_difference_as_percent_of_the_mean_size": 1.6}}}]}